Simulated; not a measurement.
{"formula": "Sr2CuPtO6", "space_group": "I4/m", "property": "magnetocrystalline anisotropy and orbital moments", "method": {"name": "r²SCAN with spin–orbit coupling, by second variation with a local stand-in for r²SCAN's exchange–correlation kernel in the spins' response", "program": "dft", "known_error": "On 20 ferromagnetic metals in our tests, given their measured structures and orders, it had the measured easy direction for 15 and the anisotropy constant within a factor of two for 10, but another order can reverse its sign."}, "notes": ["These values belong to the calculated collinear order, which may well not be the real one, and another order would have others.", "The finest k-mesh has 1,960 points, with 139 empty bands and a smearing of 0.1 eV.", "In the calculated order, spins are parallel out to 3.79 Å, and opposed in all of the Cu–Pt pairs at 4.30 Å and in none of the Cu–Cu pairs at 5.36 Å. The real crystal's pattern can be another.", "An element's sites are numbered as they come in the structure.", "The remaining notes are on the crystal's structure and ground state.", "The magnetic orders were compared without spin–orbit coupling, which is strong on Pt, and can change which is lowest.", "r²SCAN+U can choose the wrong magnetic order, or give one to a crystal that really has none."], "caution": "The crystal's structure or ground state is in some doubt; see the notes after the results.", "structure": {"cell": {"a": 5.358, "c": 8.595}, "sites": [["Sr", "4d", 0, 0.5, 0.25], ["Cu", "2a", 0, 0, 0], ["Pt", "2b", 0, 0, 0.5], ["O", "4e", 0, 0, 0.2711], ["O", "8h", 0.1893, 0.3101, 0]], "relaxed_in": "r²SCAN+U (U = 3 eV on Cu)", "starting_structure": "a calculated one from the Alexandria database"}, "values": {"anisotropy_constant_MJ_per_m3": null}, "ground_state": {"method": "r²SCAN+U", "program": "dft", "energy_above_hull_meV_per_atom": 56, "magnetic_order": "antiferromagnetic"}, "notes_on_the_results": {"notes": ["None of the figures below is given as a value, since it is an oxide or a halide that comes out as a metal, which is often false and then spoils the anisotropy.", "Spin–orbit coupling is added to the collinear state by second variation. In r²SCAN the spin moments within atomic spheres are Cu ±0.72, Pt ±0.57, O1 ±0.08, O2 ±0.26 μB. This calculation leaves out the U, so its moments and gap differ from the ground state's. The magnetic atoms are taken to be those of Cu and Pt.", "The easy axis comes out as c. Spins at right angles to it, along a, cost 9.76 meV per magnetic atom more, so K = 25.33 MJ/m³, to within about 0.68 from the k-points and their smearing.", "Orbital moments within atomic spheres, in second variation, with the spins along c and then along a, and positive where parallel to the atom's spin: Cu 0.046 and 0.058; Pt 0.232 and 0.168; O1 0.047 and 0.011; O2 0.014 and 0.022 μB.", "The remaining notes are on the crystal's structure and ground state.", "The crystal comes out as a metal with its U, which suits insulators: a U favours moments, and an order of charges or orbitals that would open a gap can be missed.", "Spin–orbit coupling takes the ground state's density of states at the Fermi level from 0.63 to 0.30 per eV per atom. So large a change may come from a sharp peak, and is then unreliable."]}, "run_times": {"this_property": ["r²SCAN single point with force-theorem magnetic anisotropy, 2 runs (20 atoms, 245 k-points, spin-polarised): 82 s and 3.4 min (1,960-point k-mesh for the non-self-consistent bands) on 16 vCPUs.", "pymatgen, Ewald sums of magnetic dipoles: 1 s on 4 vCPUs (AMD EPYC).", "Together these used 77 vCPU-minutes."]}}